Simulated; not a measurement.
{"formula": "Li3LuSb2", "space_group": "P-3m1", "property": "Mössbauer parameters", "of": {"nucleus": "121Sb"}, "method": {"name": "r²SCAN", "program": "dft", "known_error": "In our tests its isomer shifts missed 16 measured ones by 0.5 mm/s on average, and its quadrupole couplings missed 83 measured ones of various elements, three of them Sb's, by 10% in the median."}, "notes": ["The parameters are for atoms at rest. Velocities are for the γ ray of 37.13 keV.", "The isomer shift is against InSb, from the density at the nucleus by a straight line that is fitted to the measured shifts of 16 sites. In our tests that line put InSb itself at +0.47 mm/s, and not at zero. How well it ranks similar crystals hasn't been tested.", "The values leave out spin–orbit coupling."], "caution": "The crystal's structure or ground state is in some doubt; see the notes after the results.", "values": {"sites": {"Sb": {"isomer_shift_mm_per_s": 1.81, "quadrupole_coupling_mm_per_s": 0}}}, "structure": {"cell": {"a": 4.496, "c": 7.077}, "sites": [["Li", "1a", 0, 0, 0], ["Li", "2d", "1/3", "2/3", 0.1489], ["Lu", "1b", 0, 0, 0.5], ["Sb", "2d", "1/3", "2/3", 0.7437]], "relaxed_in": "r²SCAN", "starting_structure": "a calculated one, made by putting other elements into a structure from the Materials Project or the Crystallography Open Database and relaxing it with the learned potential PET-OMat"}, "ground_state": {"method": "r²SCAN", "program": "dft", "energy_above_hull_meV_per_atom": 0, "magnetic_order": "none"}, "notes_on_the_results": {"notes": ["By Löwdin's projections, Sb's valence shell holds 1.56 s and 4.45 p electrons. These counts move charge from anions to cations, so they compare only between sites with like neighbours, and to about 0.03 electron. In a few test crystals an s electron was worth about −19 mm/s of shift, and a p electron +1.", "The remaining notes are on the crystal's structure and ground state.", "In r²SCAN, a gap as narrow as this crystal's is often half the real one, or less."]}, "run_times": {"this_property": ["r²SCAN single point with electric field gradients (6 atoms, 3,600 k-points): 20 s on 16 vCPUs (Intel Xeon).", "r²SCAN single point with electric field gradients (6 atoms, 1,728 k-points): 29 s on 4 vCPUs (Intel Xeon).", "r²SCAN single point (6 atoms, 847 k-points): 24 s on 4 vCPUs (Intel Xeon).", "Together these used 8.9 vCPU-minutes."]}}